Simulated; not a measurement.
{"formula": "Fr2AuOH", "space_group": "P2_1/m", "property": "refractive index and optical absorption", "method": {"name": "r²SCAN+rVV10 by independent particles, moved to HSE06's gap, without excitons, local fields, phonons or spin–orbit coupling", "program": "dft", "known_error": "In our tests on 54 crystals with direct gaps over 1.2 eV, it missed the refractive index measured below the gap by 3% on average, while Abbe numbers were about a quarter too high, and absorption near the edge was often only half the measured."}, "notes": ["The onsets share the error of HSE06's gap. In our tests on 150 semiconductors to which it gave 1 to 4 eV, HSE06 missed the measured gap by 0.3 eV on average, and was up to about 1 eV too narrow in ionic ones.", "Coordinates of k are in the reciprocal axes of the conventional cell.", "The remaining notes are on the crystal's structure and ground state.", "Nearly all the compounds of Fr from which the hull is built are copies of like elements' compounds, so a missing competing phase is likelier than usual.", "In our tests on compounds of Rh, Ir, Pd, Pt or Au with oxygen or a halogen, the gap in r²SCAN+rVV10 was typically 30 to 50% narrower than HSE06's, which may itself be too wide."], "caution": "Some of these results are doubtful; see the notes after them.", "values": {"refractive_index_at_long_wavelengths": 2.06, "electronic_permittivity": 4.25, "refractive_index_at_589_nm": 2.2, "refractive_index_at_589_nm_by_polarisation": {"at 47° from c": 2.16, "at 28° from a": 2.22, "along b": 2.22}, "birefringence_at_long_wavelengths": 0.036, "birefringence_at_589_nm": 0.059, "abbe_number": 8.9, "onset_of_direct_absorption_at_1_per_μm_eV": 3.09, "onset_above_band_gap_eV": 0.36, "onset_of_direct_absorption_at_10_per_μm_eV": 3.26, "direct_absorption_at_589_nm_per_μm": 0, "efficiency_of_an_ideal_solar_cell_0.5_μm_thick_by_direct_absorption_percent": 3.0}, "structure": {"cell": {"a": 7.129, "b": 4.599, "c": 9.649, "beta": 108.63}, "sites": [["Fr", "2e", 0.1988, 0.25, 0.3865], ["Fr", "2e", 0.2271, 0.25, 0.9589], ["Au", "2e", 0.6593, 0.25, 0.301], ["O", "2e", 0.8001, 0.25, 0.8296], ["H", "2e", 0.657, 0.25, 0.7893]], "relaxed_in": "r²SCAN+rVV10", "starting_structure": "a guess, made by putting other elements into another crystal's structure, with its cell estimated from like compounds, by learned potentials and a fit to DFT's volumes"}, "ground_state": {"method": "r²SCAN+rVV10", "program": "dft", "energy_above_hull_meV_per_atom": 35, "magnetic_order": "none"}, "notes_on_the_results": {"notes": ["Every transition is moved up by 0.31 eV, which makes the least direct gap 3.09 eV, as in HSE06. The band gap in HSE06 is 2.74 eV, and without phonons nothing is absorbed between the two.", "The transition across r²SCAN+rVV10's least direct gap, at a point near k = (0.5, 0.42, 0), is allowed: its Kane energy 2|p|²/m is 1.33 eV, as a mean over polarisations.", "The polarisations' onsets lie close together: their spread, from where one reaches 1 per μm to where all do, is 0.08 eV.", "Up to 10 eV, the mean ε₂, smoothed by 0.1 eV, has a peak of 5.8 at 5.0 eV.", "Sunlight (AM1.5G) offers 3.6 mA/cm² above the band gap of 2.74 eV, of which a film 500 nm thick on a mirror, with no reflection at its front, absorbs 1.4 by direct transitions. With only the radiative loss of a perfect absorber with that gap, a film's efficiency would be 3.0%. With so indirect a gap a real film also absorbs with a phonon's help, as silicon does, and could be far more efficient.", "Spin–orbit coupling, which is left out, narrows the least direct gap by 0.08 eV, and may move the onsets by as much."]}, "run_times": {"this_property": ["HSE06 single point with band energies (10 atoms, 36 k-points, bands at 6 k-points): 24 s on 32 vCPUs (Intel Xeon).", "r²SCAN+rVV10 single point with independent-particle optics, 2 runs (10 atoms, 60 k-points): 79 s (1 k-point for the optics, 23 empty bands) and 15 min (53 empty bands, k·p interpolation between the k-points) on 4 vCPUs (Intel Xeon).", "Together these used 76 vCPU-minutes."]}}